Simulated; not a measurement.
{"formula": "BaMn2P2", "space_group": "I4/mmm", "property": "relaxed structure and ground state", "method": {"name": "LAK", "program": "VASP 6.6.1", "in_general": "The crystal is relaxed with density functional theory in VASP, a plane-wave PAW code, using LAK, a meta-GGA functional, with spin. DFT starts from a learned potential's guess (PET-MAD or PET-OMat) where that lies near the starting structure, and from the starting structure too where the guess goes far. A few collinear magnetic orders are tried wherever a moment survives, and the relaxation keeps the starting symmetry unless such an order lowers it. All this is at 0 K, for perfectly ordered crystals, without zero-point energy, spin–orbit coupling, a Hubbard U or long-range dispersion forces. VASP gives the energies, forces and stresses, and our own optimiser moves the atoms and the cell, with the stress corrected for the finite cutoff."}, "structure": {"cell": {"a": 4.102, "c": 13.36}, "sites": [["Ba", "2a", 0, 0, 0], ["Mn", "4d", 0, 0.5, 0.25], ["P", "4e", 0, 0, 0.3552]], "relaxed_in": "LAK", "starting_structure": "a measured one from the Crystallography Open Database", "before_relaxation": {"space_group": "I4/mmm", "cell": {"a": 4.037, "c": 13.061}, "sites": [["Ba", "2a", 0, 0, 0], ["Mn", "4d", 0, 0.5, 0.25], ["P", "4e", 0, 0, 0.357]]}}, "values": {"volume_Å3_per_atom": 22.48, "density_g_per_cm3": 4.57, "formation_energy_eV_per_atom": -1.003, "band_gap_eV": 0.75, "least_direct_gap_eV": 0.92, "magnetic_order": "antiferromagnetic", "net_spin_moment_μB_per_formula_unit": 0.0, "largest_atomic_spin_moment_μB": 3.92}, "measured": ["The calculation began from the structure of COD 7221162 (Zeitschrift fuer Naturforschung, Teil B. Anorganische Chemie, Organische Chemie (33,1978-41,1986) 35 141 1980)."], "notes_on_the_results": {"notes": ["Relaxed BaMn₂P₂: space group I4/mmm, 5 atoms in the primitive cell, 22.48 Å³ per atom, 4.57 g/cm³", "Neighbours: Ba has 8 P at 3.49 Å [BaP₈ cube]. Mn has 4 P at 2.49 Å and 4 Mn at 2.90 Å [MnP₄ tetrahedron]. P has 4 Mn at 2.49 Å and 4 Ba at 3.49 Å. The shortest Ba–Mn distance is 3.92 Å.", "Formation energy: −1.003 eV per atom, from bcc Ba (space group Im-3m), antiferromagnetic δ-Mn (space group Im-3m, not its usual form) and black P (space group Cmce; measured enthalpies usually start from red P or else from white P, which lies higher).", "Magnetism: antiferromagnetic, with no net moment. Spins are opposed in all of the Mn–Mn pairs at 2.90 Å and in none at 4.10 Å. The spins form alternating (101) layers, 2.0 Å apart. The moments within atomic spheres, whose radii are about 0.4 of each atom's shortest bond and so grow with it, are Mn ±3.92 μB.", "This is the lowest state found from seven collinear starts. On the structure relaxed from parallel spins, rougher runs with fewer k-points give the states these energies in meV per Mn, by the share of Mn–Mn pairs that are opposed: this order (all at 2.98 Å and all at 6.66 Å), −394; all at 2.98 Å and 4/5 at 6.66 Å, −384; half at 2.98 Å and 3/5 at 6.66 Å, −328; half at 2.98 Å and 2/5 at 6.66 Å, −322; parallel, 0. With each relaxed and with the full k-points, this state lies 436 meV per Mn below parallel spins. The list leaves out further states, from −271 up. In the list, the state at 0 is a metal.", "Band gap (LAK): 0.75 eV, indirect, from a point near k = (0.05, 0.04, 0) to a point near k = (0, 0, 0.63). The least direct gap is 0.92 eV, at a point near k = (0, 0, 0.63). Here k is in the reciprocal axes of the conventional cell."]}, "run_times": {"this_calculation": ["The learned potential PET-OMat, first guess at the structure, which DFT may not use (5 atoms): 7 s on 4 vCPUs (AMD EPYC).", "VASP, LAK single point, 11 runs (spin-polarised): from 2.0 min (5 atoms, 243 k-points, light settings) to 12 min (10 atoms, 128 k-points, light settings) on 4 vCPUs, summing to 63 min.", "VASP, LAK single point (10 atoms, 144 k-points, spin-polarised, light settings): 4.3 min on 16 vCPUs (Intel Xeon).", "The learned potential PET-OMat, finite-difference Hessian to precondition DFT's relaxation, 4 runs: from 8 s (5 atoms) to 9 s (10 atoms) on 4 vCPUs (AMD EPYC), summing to 34 s.", "VASP, LAK relaxation, 4 runs (spin-polarised): from 3.8 min (5 atoms, 100 k-points, 4 steps) to 22 min (5 atoms, 243 k-points, 12 steps) on 16 vCPUs, summing to 46 min.", "VASP, LAK single point with band energies (5 atoms, 200 k-points, bands at 152 k-points, spin-polarised): 6.7 min on 16 vCPUs (Intel Xeon).", "Together these used 19 vCPU-hours."]}}